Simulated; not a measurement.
{"formula": "LaMo2O6", "space_group": "P2_1", "property": "magnetic ground state among collinear orders", "method": {"name": "r²SCAN+U (U = 2.7 eV on Mo)", "program": "dft", "known_error": "On oxides and halides with a U in our tests, it told rightly whether a magnet has a net moment or is an antiferromagnet in 158 of 184, missed measured ordered moments by 0.3 μB on average, and gave an order to 10 of 11 that really have none. Its competing phases and elements may have used one too. Put on one zero, their energies agreed within 0.13 meV per atom in nine of ten, but about one magnetic run in fifty ended in another state."}, "notes": ["The moments are spins alone, and a site's is that within a sphere whose radius is about 0.4 of its atom's shortest bond. That holds only a third to three quarters of a 4d or 5d ion's spin.", "A label such as Mo1 counts that element's sites, in the structure's order.", "The gap in r²SCAN+U may be too narrow, but a U on Mo or W can also open a gap in a crystal that is really a metal.", "With a U, an order of the d orbitals can distort a crystal far more than it really does."], "caution": "Some of these results are doubtful; see the notes after them.", "values": {"magnetic_order": "antiferromagnetic", "kind_of_order_is_decided_in_this_method": true, "net_moment_μB_per_formula_unit": 0.0, "site_moments_μB": {"Mo1": [1.05, -1.05], "Mo2": [0.55, -0.55], "O4": [0.03, -0.03], "O3": [0.04, -0.04]}, "list_of_orders_from_another_structure_or_filling": [{"order": "parallel spins", "energy_meV_per_magnetic_atom": 0}, {"order": "spins opposed in none of the Mo–Mo pairs at 3.05 Å, none at 3.09 Å, all at 5.12 Å and none at 6.41 Å", "energy_meV_per_magnetic_atom": 1.3}, {"order": "spins opposed in none of the Mo–Mo pairs at 3.05 Å, half at 3.09 Å, none at 5.12 Å and all at 6.41 Å", "energy_meV_per_magnetic_atom": 7.4}, {"order": "the ground state's order (spins opposed in none of the Mo–Mo pairs at 3.05 Å, half at 3.09 Å, all at 5.12 Å and none at 6.41 Å)", "energy_meV_per_magnetic_atom": 7.6}, {"order": "spins opposed in all of the Mo–Mo pairs at 3.05 Å, none at 3.09 Å, none at 5.12 Å and all at 6.41 Å", "energy_meV_per_magnetic_atom": 20}]}, "structure": {"cell": {"a": 5.104, "b": 9.435, "c": 5.221, "beta": 91.21}, "sites": [["La", "2a", 0.0082, 0, 0.2521], ["Mo", "2a", 0.4919, 0.3441, 0.2457], ["Mo", "2a", 0.4941, 0.6677, 0.254], ["O", "2a", 0.2774, 0.32, 0.9374], ["O", "2a", 0.283, 0.0019, 0.8629], ["O", "2a", 0.2833, 0.5149, 0.3884], ["O", "2a", 0.2835, 0.1922, 0.4489], ["O", "2a", 0.295, 0.8241, 0.419], ["O", "2a", 0.3056, 0.6807, 0.9415]], "relaxed_in": "r²SCAN+U (U = 2.7 eV on Mo)", "starting_structure": "a calculated one from the Alexandria database"}, "ground_state": {"method": "r²SCAN+U", "program": "dft", "energy_above_hull_meV_per_atom": 71}, "notes_on_the_results": {"notes": ["By their coarse meshes of k-points, the list's energies can be several meV off.", "The runs in the list of orders had another structure, spin state or filling of the orbitals than the ground state, so their energies don't measure the coupling of its spins.", "The crystal's relaxation began in space group P-31m with 9 atoms in the primitive cell, and didn't keep that symmetry.", "Spins are parallel out to 3.05 Å, and opposed in half of the Mo1–Mo2 pairs at 3.10 Å. The spins form (1 0 −1) layers 1.9 Å apart, two up and two down.", "This is the lowest state found from 14 collinear starts. The list's distances and energies, per Mo, are from rougher runs with fewer k-points, on the structure to which parallel spins first relaxed. With the two compared states relaxed and with the full k-points, this state lies 3.3 meV per Mo below parallel spins. The list leaves out further states, from +7.7 up.", "This order ends lower than in the list, after a relaxation that shifts atoms by up to 0.11 Å.", "Parallel spins gain 26 meV per Mo by a distortion that changes the crystal's symmetry, to which an opposed order led, and the comparison allows for that.", "The electrons with a U may settle in several states, and this is the lowest that a search found in this cell. The orbitals with a U have less symmetry than the starting structure, and the atoms were free to follow. A run that starts from free atoms' orbitals, with high parallel spins, ends instead in another insulating state. Before DFT's relaxation, which may have begun from a structure that a learned potential had relaxed, that lies 13 meV per atom above the lowest state that a search of the orbitals finds.", "A U works against bonds between atoms of Mo or W, and favours moments in their place: in our tests with r²SCAN, it removed the pairs of MoO₂'s measured structure, and took the real La₂Mo₂O₇ from 9 to 67 meV per atom above the hull. Here such atoms have moments and lie near enough to bond, so those moments, the structure and any gap may be false, and the crystal may seem more stable than it is."]}}